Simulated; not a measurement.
{"formula": "SnS", "space_group": "Cmcm", "property": "Raman spectrum", "method": {"name": "harmonic modes at Γ, from force constants by displacements in r²SCAN+rVV10, and Born charges and Raman tensors by perturbation theory in r²SCAN, with Placzek's formula for a powder's areas at 532 nm and 300 K, off resonance", "program": "The DFT code, with our own scripts for the modes, their symmetries and their areas", "known_error": "In our tests on 40 insulators, half of 110 measured Raman lines were met within 1.4%, and nine in ten within 7%; none of those crystals had an imaginary mode at Γ."}, "notes": ["Strongest means of largest area. Widths aren't calculated, and a narrow line may stand taller.", "A mode whose frequency is imaginary or zero has no Raman strength.", "Only a few kinds of bond are examined in naming a mode's motion, so it may also stretch others.", "A negative frequency is an imaginary one.", "The values leave out spin–orbit coupling.", "The remaining notes are on the crystal's structure and ground state.", "A real form can lie above another if it is made at high pressure or temperature. DFT can also misrank two forms, as r²SCAN puts rutile above anatase, and hcp Co above bcc."], "caution": "Some of these results are doubtful; see the notes after them.", "values": {"lines_allowed_by_symmetry": 6, "strongest_line_cm-1": null, "strongest_line_percent_of_area": null, "strongest_line_efficiency_1e-9_per_cm_per_sr": null, "total_efficiency_1e-9_per_cm_per_sr": null, "lines": [{"frequency_cm-1": -26, "symmetry": "B1g", "area_percent_of_strongest": null, "kinetic_energy_and_motion": "Sn 100%"}, {"frequency_cm-1": 26, "symmetry": "B3g", "area_percent_of_strongest": null, "kinetic_energy_and_motion": "Sn 100%"}, {"frequency_cm-1": 104, "symmetry": "Ag", "area_percent_of_strongest": null, "kinetic_energy_and_motion": "Sn 87%"}, {"frequency_cm-1": 171, "symmetry": "B1g", "area_percent_of_strongest": null, "kinetic_energy_and_motion": "S 100%; stretches Sn–S"}, {"frequency_cm-1": 174, "symmetry": "B3g", "area_percent_of_strongest": null, "kinetic_energy_and_motion": "S 100%; stretches Sn–S"}, {"frequency_cm-1": 252, "symmetry": "Ag", "area_percent_of_strongest": null, "kinetic_energy_and_motion": "S 87%"}], "optical_modes_by_where_symmetry_allows_them": {"Raman": "2Ag + 2B1g + 2B3g", "infrared": "B1u + B2u + B3u"}, "mean_electronic_permittivity": 16.59}, "measured": ["Measured on SnS (Pnma): electronic permittivity 14 (single crystal, along c, 300 K, oscillator fit to polarised far-infrared reflectivity).", "Measured on SnS (Pnma): electronic permittivity 19 (single crystal, along b, 300 K, oscillator fit to polarised far-infrared reflectivity)."], "structure": {"cell": {"a": 4.062, "b": 11.565, "c": 4.063}, "sites": [["Sn", "4c", 0, 0.1251, 0.25], ["S", "4c", 0, 0.3476, 0.25]], "relaxed_in": "r²SCAN+rVV10", "starting_structure": "a measured one from the Crystallography Open Database"}, "ground_state": {"method": "r²SCAN+rVV10", "program": "dft", "energy_above_hull_meV_per_atom": 23, "magnetic_order": "none"}, "notes_on_the_results": {"notes": ["In r²SCAN+rVV10 the crystal has almost no gap, so any laser would be in resonance. So the lines' areas are unsettled, and nothing that rests on them counts as a value.", "Its lines under 50 cm⁻¹ aren't counted among the strongest, in the shares or in the efficiencies. They lie close to the laser's own line, and their areas go nearly as the inverse square of an unsure frequency. As calculated, and in percent of the strongest line above 50 cm⁻¹, the area is 55 at 26 cm⁻¹.", "By the unsettled areas, the line of largest area above 50 cm⁻¹, at 252 cm⁻¹ and of symmetry Ag, has an efficiency of 84669 × 10⁻⁹ per cm and steradian, and 79% of the area of all the lines above 50 cm⁻¹. Together, they have 106552 × 10⁻⁹ per cm and steradian.", "In the vibration at 252 cm⁻¹, with the largest move of an atom taken as 0.1 Å, the first-order changes of length include −0.01 to +0.12 Å for Sn–S (2.57 to 2.89 Å long, and changing most at 2.57).", "With a least direct gap of only 0.91 eV in r²SCAN+rVV10, the Raman strengths are rough, and in our test a gap of 1.2 eV gave ZnO the wrong strongest line. They grow fast as a gap narrows, so any error in the gap shows in them, and a laser of 2.33 eV that is near the real gap, or above it, gives other strengths, by resonance.", "An imaginary frequency means that in r²SCAN+rVV10 the crystal would distort along that vibration. Moving the atoms along the vibration at 94i cm⁻¹ would lower the space group to Cmc2_1.", "An imaginary mode, B1u at 94i cm⁻¹, isn't Raman-active, and so isn't among the lines.", "Its harmonic spectrum, by frozen waves, has a mode of 94i cm⁻¹ at Γ, so the crystal may distort at 0 K, and all of this is for the undistorted structure.", "The remaining notes are on the crystal's structure and ground state.", "The crystal lies 23 meV per atom above another structure of this formula, a measured one (COD 8104281) in space group Pnma.", "In r²SCAN+rVV10, a gap as narrow as this crystal's is often half the real one, or less."]}, "run_times": {"this_property": ["r²SCAN+rVV10 finite-difference Γ-point phonons with their ground state (4 atoms, 240 k-points): 10 s on 16 vCPUs (AMD EPYC).", "r²SCAN DFPT permittivity and Born charges with their ground state (4 atoms, 240 k-points, 750-point k-mesh for the density and further k-points of its own for the field's response): 81 s on 4 vCPUs (AMD EPYC).", "r²SCAN DFPT Raman tensors and χ⁽²⁾ with their ground state (4 atoms, 6×6×6 k-mesh, 12×12×12 k-mesh for the density and further k-points of its own for the field's response): 5.4 min on 16 vCPUs (AMD EPYC).", "Together these used 95 vCPU-minutes."]}}